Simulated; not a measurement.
{"formula": "Mg3ZnS4", "space_group": "P-43m", "property": "effective masses", "method": {"name": "r²SCAN without spin–orbit coupling or phonons, as the bare bands' conductivity masses, averaged over each edge's carriers at 300 K", "program": "The DFT code and BoltzTraP2 26.3.1", "known_error": "In our tests against HSE06 with spin–orbit coupling, r²SCAN's mean masses were 8% off for the electrons of 12 semiconductors and 13% off for the holes of nine, which were mostly too light."}, "notes": ["The distance to the next band is the least at one k-point, among the states within 0.1 eV of the edge.", "Spin–orbit coupling splits a degenerate valence top, and in our tests on nine cubic crystals made the holes' density-of-states mass 1.8 times lighter.", "The remaining notes are on the crystal's structure and ground state.", "The gap in r²SCAN is typically 20 to 30% too narrow, by our tests."], "structure": {"cell": {"a": 5.594}, "sites": [["Mg", "3c", 0, 0.5, 0.5], ["Zn", "1a", 0, 0, 0], ["S", "4e", 0.2435, 0.2435, 0.2435]], "relaxed_in": "r²SCAN", "starting_structure": "a calculated one from the Alexandria database"}, "values": {"electron_mass_mₑ": 0.27, "electron_density_of_states_mass_mₑ": 0.27, "effective_density_of_conduction_states_at_300_K_per_cm3": 3.5e+18, "conduction_bottom_at": "Γ", "distance_to_the_next_conduction_band_eV": 0.52, "hole_mass_mₑ": 1.4, "hole_density_of_states_mass_mₑ": 4.5, "effective_density_of_valence_states_at_300_K_per_cm3": 2.4e+20, "valence_top_at": "Γ", "distance_to_the_next_valence_band_eV": 0.0}, "ground_state": {"method": "r²SCAN", "program": "dft", "energy_above_hull_meV_per_atom": 35, "magnetic_order": "none"}, "notes_on_the_results": {"notes": ["Three bands meet at the valence top."]}, "run_times": {"this_property": ["r²SCAN single point with band energies, 4 runs (8 atoms, 54 k-points): from 4 s (bands at 1 k-point) to 23 s (bands at 139 k-points) on 4 vCPUs, summing to 46 s.", "r²SCAN single point with band energies, 3 runs (8 atoms, 54 k-points): from 11 s (bands at 244 k-points) to 14 s (bands at 320 k-points) on 16 vCPUs (AMD EPYC), summing to 38 s.", "BoltzTraP2, band interpolation and Boltzmann transport (8 atoms, 6 bands, 439 irreducible k-points): 19 s on 4 vCPUs (AMD EPYC).", "Together these used 14 vCPU-minutes."]}}